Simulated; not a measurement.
{"formula": "Ba2HgZnO2Se2", "space_group": "P3m1", "property": "Bader charges", "method": {"name": "r²SCAN, with Bader's analysis of the density", "program": "our DFT code", "known_error": "In our tests on over 100 crystals, our DFT code's and VASP's mean charges of an element differed by 0.01 e in the median, and by about 0.3 e at most, in perchlorates, where our DFT code's match a calculation with all the electrons."}, "notes": ["Sites are numbered by element in the order of the structure's list, and are given only where an element's atoms differ by 0.05 e or more.", "A Bader charge is not an oxidation state: in a salt it's usually smaller, and in an alloy it also counts how the atoms share the space.", "Our own script averages the atoms' charges, and gives any maximum of the density on a bond between two like atoms of a non-metal or metalloid to those atoms.", "The values leave out spin–orbit coupling.", "The remaining notes are on the crystal's structure and ground state.", "The gap of an oxide of Zn, Cd, In or tetravalent Sn in r²SCAN is often half the real one."], "values": {"mean_charges_e": {"Ba": 1.52, "Hg": 0.5, "Zn": 0.93, "O": -1.33, "Se": -0.91}, "charges_of_unlike_sites_e": {"O1": -1.37, "O2": -1.28, "Se1": -1.07, "Se2": -0.75}, "mean_basin_volumes_Å3": {"Ba": 26.7, "Hg": 25.7, "Zn": 15.0, "O": 17.6, "Se": 33.0}}, "structure": {"cell": {"a": 4.253, "c": 12.48}, "sites": [["Ba", "1a", 0, 0, 0], ["Ba", "1b", "1/3", "2/3", 0.4824], ["Hg", "1c", "2/3", "1/3", 0.7122], ["Zn", "1c", "2/3", "1/3", 0.2116], ["O", "1c", "2/3", "1/3", 0.0608], ["O", "1c", "2/3", "1/3", 0.5376], ["Se", "1a", 0, 0, 0.2792], ["Se", "1b", "1/3", "2/3", 0.7998]], "relaxed_in": "r²SCAN", "starting_structure": "a calculated one from the Open Quantum Materials Database"}, "ground_state": {"method": "r²SCAN", "program": "our DFT code", "energy_above_hull_meV_per_atom": 64, "magnetic_order": "none"}, "run_times": {"this_property": ["Our DFT code, r²SCAN single point with Bader charges (8 atoms, 225 k-points): 30 s on 4 vCPUs (Intel Xeon)."]}}